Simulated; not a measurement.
{"formula": "HfNi9Si2", "space_group": "P4/mmm", "property": "plasma frequency and Fermi velocity", "method": {"name": "r²SCAN", "program": "The DFT code and BoltzTraP2 26.3.1", "known_error": "In our tests on 28 metals, its plasma frequencies missed the measured ones by 13% in the median and were mostly too high, most of all in the magnets Fe and FeSn, at 1.7 and 2.6 times the measured."}, "notes": ["BoltzTraP2 interpolated the bands from 371 irreducible k-points. The sums over the Fermi surface are at 300 K, without spin–orbit coupling. The plasma frequency is Drude's, unscreened. All electrons are taken to have one mean free path λ, which isn't calculated. Correlations that make electrons heavier are left out."], "values": {"plasma_frequency_eV": 2.22, "rms_fermi_velocity_1e5_m_per_s": 2.27, "resistivity_times_mean_free_path_1e-16_ohm_m2": 27.1, "lowest_plasma_frequency_eV": 2.2, "highest_plasma_frequency_eV": 2.23, "resistivity_times_mean_free_path_along_best_axis_1e-16_ohm_m2": 26.3, "resistivity_times_mean_free_path_along_worst_axis_1e-16_ohm_m2": 27.5}, "structure": {"cell": {"a": 3.571, "c": 10.473}, "sites": [["Hf", "1a", 0, 0, 0], ["Ni", "1c", 0.5, 0.5, 0], ["Ni", "2e", 0, 0.5, 0.5], ["Ni", "2h", 0.5, 0.5, 0.3418], ["Ni", "4i", 0, 0.5, 0.1829], ["Si", "2g", 0, 0, 0.3396]], "relaxed_in": "r²SCAN", "starting_structure": "a calculated one from the Alexandria database"}, "ground_state": {"method": "r²SCAN", "program": "dft", "energy_above_hull_meV_per_atom": 23, "magnetic_order": "none"}, "notes_on_the_results": {"notes": ["The plasma frequency is 2.23 eV in the ab plane and 2.20 along c, with a root mean square of 2.22. On their own k-mesh, these sums have 0.41 states per eV and atom at the Fermi level.", "The resistivity times λ is 27.5 × 10⁻¹⁶ Ω m² in the ab plane and 26.3 along c, with a harmonic mean of 27.1."]}, "run_times": {"this_property": ["r²SCAN single point with band energies (12 atoms, 324 k-points, bands at 72 k-points): 20 s on 4 vCPUs (AMD EPYC).", "r²SCAN single point with band energies, 4 runs (12 atoms, 324 k-points): from 11 s (bands at 164 k-points) to 19 s (bands at 320 k-points) on 16 vCPUs (AMD EPYC), summing to 59 s.", "BoltzTraP2, band interpolation and Boltzmann transport, 3 runs (12 atoms, 11 bands): from 5 s (72 irreducible k-points) to 5 s (371 irreducible k-points) on 4 vCPUs (AMD EPYC), summing to 15 s.", "Together these used 18 vCPU-minutes."]}}